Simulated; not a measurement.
{"step": "MoH2Cp2* → MoH2(Cp)* + (Cp)*", "covered_by": "(Cp)*, 3 in the cell, or 1.8 a nm²", "abbreviations": {"Cp": "cyclopentadienyl, C5H5"}, "face": "Mo(321)", "about": "Part of a network of reactions for the thermal atomic layer deposition of Mo on itself. The slab was cut from the crystal at rev-vdW-DF2's lattice (a = 3.149 Å), and is 8.2 Å thick, with its lowest 45% of atoms held. It has narrow (110) terraces, between close-packed steps. In rev-vdW-DF2's tests of this slab with Cl, CO and an adatom, a finer k-mesh than the energies' moved an energy of adsorption by up to 0.02 eV (0.9%), a wider cell (where the site was the same) by 0.010 eV (0.5%), and more held layers by 0.007 eV (0.4%), where the percentages are of those energies' mean size.", "method": "Plane-wave PAW DFT in our DFT code. rev-vdW-DF2 made the structures and vibrations, from starts that learned potentials proposed, and r²SCAN+rVV10, optB88-vdW and RPBE are single points on those structures. optB88-vdW is close kin to rev-vdW-DF2, so their agreement shows little. RPBE has no dispersion, so it binds large fragments too weakly, to the slab and to each other. A star marks what is adsorbed. Energies are electronic, with no zero-point energy unless they say so. PET-MAD ran with D3 dispersion. The slab is Mo99, with its lowest 45 atoms held, in a cell of 1.67 nm² by 25 Å, with a dipole correction. Its k-mesh is 2×2 shifted for structures and 2×2 shifted for energies, which are extrapolated from a Gaussian smearing of 0.2 eV. Each energy had a search for lower electronic states. rev-vdW-DF2's also tested for a magnet, and the other methods have spin only where it found one. In a bond or a structure the slab's atoms are marked (s) and the layer's (l), and z is from the slab's highest atom under the layer alone. Atoms count as bonded within 1.22 times the sum of their covalent radii plus 0.1 Å, and hollows of different stacking aren't told apart. Wavenumbers are with the slab held still, so by the reduced mass the stretch of a bond to one of its atoms is too low, by up to about half where that atom is much the lighter. The layer is held still too, so the stretch of a heavy atom's bond to one of its light atoms can be several times too low. The layer's copies are spectators, and whatever the equation names is added to them. Every structure has that same count, which stay whole on the slab but are arranged anew, and its energy is taken against the layer alone, as its own search arranged it, which needn't be the lowest way. What is added can squeeze the spectators into the rest of a small cell, which can cost more than on a wide face at this coverage. Only a metal atom that is added, bare or in a complex, may bond to spectators, and not if one of its ligands is their like. Any other bond to one counts as another species, and so as another step. Whether such a layer would form, or last at a process's temperature, isn't tested here. Each reactant and product is at its lowest found, in a cell of its own with the whole layer. But MoH2Cp2* was sought by landing the free molecule, so a lower form may lie behind a barrier. A path may pass through such a form, and the values still count from the given one.", "the_layer_alone_in_rev-vdW-DF2": {"copies_by_their_bonds": {"C to 1 Mo; C to 2 Mo (×4)": 2, "C to 1 Mo (×4); C to 2 Mo": 1}}, "search": "The learned potential PET-MAD began 32 scans, tried tops in 112 further arrangements of the spectators, and refined the lowest. Another search began from a low pose of MoH2Cp2* that DFT had relaxed. DFT tried only the lowest few paths, and a lower one may exist. Moves between sites, of the spectators too, are taken to be faster than the step.", "known_errors": ["Against 15 barriers of small molecules on Ru, Rh, Ir and NiAl, derived from measurements (three are those of functionals that match molecular beams, one of them RPBE), the mean absolute error was 0.41 eV (46% of the mean size) in rev-vdW-DF2, 0.50 (55%) in r²SCAN+rVV10, 0.35 (39%) in optB88-vdW and 0.16 (18%) in RPBE. On average rev-vdW-DF2 put the 7 from the gas 0.56 eV (77%) too low, the 5 splittings on the surface 0.29 eV (31%) too low and the 3 recombinations 0.28 eV (22%) too high. In rev-vdW-DF2, 29 differences between them of over 0.2 eV (0.87 on average) were 58% off, and 86% had the right sign. So rev-vdW-DF2 missed our pass mark (0.2 eV and 25%, with differences under 50% off and 85% right in sign). RPBE met it. Trends between faces are barely tested. No measured case had a halogen, a precursor or a large ligand, or was on Mo or a silicide.", "In all 26 whole reactions that were checked against tabulated enthalpies (of metal halides, carbonyls and RuO₄), all four methods put the way from the gaseous precursor to the film too far uphill, by a mean 1.6 to 1.9 eV a molecule (47% to 57% of the mean size). Their spread doesn't show this error, and how it's shared among the steps is unknown.", "That check is of clean faces. Among spectators only two values were checked, water's binding among O on Ru and CO's barrier to burning among O on Rh (with 0.44 of a layer, against the measured 0.5), and the mean absolute error was 0.18 eV (20% of the mean size) in rev-vdW-DF2, 0.33 (37%) in r²SCAN+rVV10, 0.18 (21%) in optB88-vdW and 0.27 (30%) in RPBE. These are too few for a pass.", "A lower arrangement may exist. A fragment that is no step's reactant has seldom had such a start.", "Of 161 random states and tops on covered faces, a search twice as long from another seed found one lower by over 0.1 eV for 29 (18%), by 1.12 eV at most, and only a higher one for 25. It found one for 1 of the 2 that had none.", "In 14 random cases with no spin in the narrower cells, VASP's r²SCAN+rVV10 gave the saddles' heights over their two ends within 0.008 eV of this program's on average (1.0% of their mean size), and 0.04 eV at worst."], "outcome": "The top is a saddle that was converged on DFT's forces, with a negative curvature along its mode. DFT relaxations from its two sides gave the structures before and after it. Those could stop at 0.05 eV/Å, so either may be a shelf and no true minimum.", "top_above_the_reactants_eV": {"covered": {"rev-vdW-DF2": 0.51, "r²SCAN+rVV10": 0.51, "optB88-vdW": 0.43, "RPBE": 0.36, "range": "0.15 eV, 33% of their mean size (0.08 eV without RPBE)"}, "clean": {"rev-vdW-DF2": 0.01, "r²SCAN+rVV10": 0.0, "optB88-vdW": -0.02, "RPBE": -0.04}}, "top_above_the_free_molecule_eV": {"covered": {"rev-vdW-DF2": -2.84, "r²SCAN+rVV10": -3.29, "optB88-vdW": -2.68, "RPBE": 0.09, "range": "3.38 eV, 152% of their mean size (0.61 eV without RPBE)", "signs": "differ, but only by RPBE's"}, "clean": {"rev-vdW-DF2": -4.54, "r²SCAN+rVV10": -5.06, "optB88-vdW": -4.33, "RPBE": -2.25}}, "rise_of_the_top_from_the_clean_face_eV": {"rev-vdW-DF2": 1.7, "r²SCAN+rVV10": 1.77, "optB88-vdW": 1.65, "RPBE": 2.33, "range": "0.68 eV, 37% of their mean size (0.12 eV without RPBE)", "signs": "agree"}, "rates": {"about": "By transition-state theory, at kT/h over the highest in free energy of the top and the two sides, with no tunnelling, diffusion or count of equivalent paths. Where two fragments meet, a constant is per site, and is to be multiplied by both coverages. The adsorbate's atoms vibrate harmonically on a rigid slab, with imaginary modes and those under 50 cm⁻¹ raised to that, which understates the entropy of what is loosely bound. They leave out the layer's own vibrations and the entropy of its arrangements. The products apart have no energy here, so no rise to them is counted.", "°C": [200, 300, 400], "forward": {"rev-vdW-DF2_zero_point_change_to_the_top_eV": 0.1, "rev-vdW-DF2_prefactor_over_the_top_at_300_°C_per_s": "4.9e+12", "log10_rate_constant_per_s": {"rev-vdW-DF2": [6.2, 7.3, 8.1], "r²SCAN+rVV10": [6.2, 7.3, 8.0], "optB88-vdW": [7.1, 8.0, 8.7], "RPBE": [7.8, 8.6, 9.2], "range": [1.6, 1.3, 1.2], "range_without_RPBE": [0.9, 0.7, 0.7]}}, "from_the_gas": {"about": "Of an ideal gas that is trapped at every collision, and then either leaves or takes this step, on 15 sites a nm². It assumes a free way to where the path begins, which may be a ready hole in the layer, so the real chance may be orders of magnitude lower.", "collisions_per_site_and_s_at_10_Pa": [5300.0, 4900.0, 4500.0], "log10_chance_per_collision_if_the_way_in_is_free": {"rev-vdW-DF2": [0.0, 0.0, 0.0], "r²SCAN+rVV10": [0.0, 0.0, 0.0], "optB88-vdW": [0.0, 0.0, 0.0], "RPBE": [-5.6, -5.5, -5.4], "range": [5.6, 5.5, 5.4], "range_without_RPBE": [0.0, 0.0, 0.0]}}}, "in_rev-vdW-DF2": {"apart": {"MoH2Cp2*": "Mo to 6 Mo; C to 1 Mo (×4); C to 3 Mo; C to 2 Mo; H to 1 Mo; H to 2 Mo (×2)"}, "along_the_path": {"before": {"eV_against_the_top_on_the_structures_mesh": -0.13, "parting_Mo1–C6_Å": 2.41, "bonded": "Mo to 4 Mo; C to 1 Mo (×3); C to 2 Mo (×2); H to 1 Mo; H to 2 Mo"}, "top": {"eV_against_the_top_on_the_structures_mesh": 0.0, "parting_Mo1–C6_Å": 2.79, "bonded": "Mo to 5 Mo; C to 1 Mo (×3); C to 2 Mo (×2); H to 1 Mo; H to 2 Mo"}, "after": {"eV_against_the_top_on_the_structures_mesh": -1.22, "parting_Mo1–C6_Å": 3.9, "bonded": "Mo to 6 Mo; C to 1 Mo (×4); C to 2 Mo; H to 2 Mo (×2)"}}, "at_the_top": {"bonds_to_the_slab_Å": {"Mo1–Mo(s)": [2.91, 2.93, 3.05, 3.08, 3.25], "C2–Mo(s)": [2.37], "C4–Mo(s)": [2.31], "C6–Mo(s)": [2.39, 2.41], "C8–Mo(s)": [2.45, 2.66], "C10–Mo(s)": [2.39], "H22–Mo(s)": [1.86], "H23–Mo(s)": [1.94, 2.06]}, "own_bonds_Å": {"C2–C4": 1.42, "C4–C6": 1.46, "Mo1–H7": 1.92, "C6–H7": 1.16, "C6–C8": 1.45, "C2–C10": 1.43, "C8–C10": 1.43, "Mo1–C12": 2.35, "Mo1–C14": 2.3, "C12–C14": 1.42, "Mo1–C16": 2.23, "C14–C16": 1.44, "Mo1–C18": 2.26, "C16–C18": 1.44, "Mo1–C20": 2.31, "C12–C20": 1.43, "C18–C20": 1.43, "Mo1–H22": 1.85, "Mo1–H23": 1.89}, "bader_charge_e": -1.15, "bader_charges_e": {"Mo1": 0.83, "C2": -0.15, "C4": -0.14, "C6": -0.28, "C8": -0.18, "C10": -0.13, "C12": -0.11, "C14": -0.12, "C16": -0.24, "C18": -0.16, "C20": -0.13}, "work_function_eV": {"the_layer_alone": 3.62, "with_it": 3.26}, "wavenumbers_cm-1": "149i 67 78 95 106 119 130 135 162 229 273 309 325 360 388 499 540 553 569 580 701 734 747 764 773 786 788 798 801 808 821 826 858 877 919 935 982 1010 1016 1037 1040 1043 1050 1053 1060 1094 1147 1169 1221 1233 1273 1318 1347 1349 1368 1384 1388 1398 1417 2182 2864 3072 3108 3119 3122 3130 3138 3146 3172", "to_the_nearest_spectators_Å": ["H21–H(l) 2.01", "H15–H(l) 2.17", "H17–C(l) 2.29"], "structure_Å": "Mo1 0.00 0.00 1.12; C2 -3.12 -3.81 2.21; H3 -4.09 -4.15 2.56; C4 -2.81 -2.50 1.75; H5 -3.51 -1.68 1.60; C6 -1.36 -2.37 1.65; H7 -0.96 -1.37 2.07; C8 -0.81 -3.66 2.03; H9 0.25 -3.89 2.17; C10 -1.89 -4.54 2.31; H11 -1.79 -5.58 2.63; C12 -0.43 0.50 3.37; H13 -1.08 -0.09 4.01; C14 -0.84 1.59 2.56; H15 -1.85 1.96 2.43; C16 0.32 2.08 1.85; H17 0.36 3.03 1.31; C18 1.45 1.29 2.27; H19 2.47 1.47 1.95; C20 0.97 0.31 3.20; H21 1.56 -0.45 3.70; H22 -1.79 0.20 0.72; H23 1.17 -1.48 1.18; Mo(s) 0.02 -0.47 -1.75; Mo(s) -2.00 1.15 -0.86; Mo(s) 0.34 2.55 -0.86; Mo(s) 2.57 -1.18 -0.12; Mo(s) 0.15 -2.61 -0.21; Mo(s) -2.20 -3.92 0.03; H(l) 3.14 -0.60 2.47; H(l) -3.60 3.20 2.74; C(l) 1.37 4.85 2.26"}}, "notes": ["Where a top lies below the reactants or the products, the barrier is only the rise to the higher of those."], "doubts": ["The barrier to getting through the layer from the gas has no estimate here, and may be what limits this step.", "Some of these results are doubtful; see the notes after them."], "notes_on_the_results": {"doubts": ["MoH2Cp2* has a ring that lies on the surface, and holds its Mo by only one carbon, so it's well on the way to splitting.", "In rev-vdW-DF2 1 of 6 starts of MoH2Cp2* didn't stay as they were. The lowest of those became MoH3(cyclo[CCHCHCHCH])(Cp)*, 0.19 eV above the given state, which may be short-lived.", "On PET-MAD 9 of 56 starts of MoH2Cp2* broke up, so it may split where it reaches the slab, as most of those starts put it in a ready hole in the layer. Its state is only the lowest that stayed whole.", "MoH2Cp2* on the clean face has a ring that lies on the slab, and holds its Mo by only one carbon, so it's well on the way to splitting.", "On PET-MAD 18 of 112 starts of MoH2Cp2* on the clean face broke up, so it may split as it lands. Its state is only the lowest that stayed whole."]}, "run_times": ["a search for a fragment's layers with the learned potential PET-MAD (189 atoms): 6,942 s on 16 vCPUs (AMD EPYC).", "anneals by molecular dynamics, and relaxations with a learned potential, and not DFT (129 atoms): 123 s on one shared H100.", "relaxations with a learned potential, and not DFT (129 atoms): 3 s on one shared H100.", "rev-vdW-DF2 relaxation of a slab in our DFT code, 4 runs (129 atoms): 356 to 793 s each on 16 vCPUs (AMD EPYC).", "rev-vdW-DF2 single point on a slab in our DFT code, with a search for lower electronic states, 4 runs (129 to 152 atoms): 120 to 771 s each on 16 vCPUs (AMD EPYC, Intel Xeon).", "a search for a fragment's poses with the learned potential PET-MAD (122 atoms): 1,407 s on 16 vCPUs (AMD EPYC).", "a search for a step's saddles with the learned potential PET-MAD, 3 runs (122 to 152 atoms): 2,037 to 5,970 s each on 16 vCPUs (AMD EPYC, Intel Xeon).", "a search for a fragment's poses among spectators with the learned potential PET-MAD (152 atoms): 2,481 s on 16 vCPUs (Intel Xeon).", "rev-vdW-DF2 search for a saddle and its ends in our DFT code, with the learned potential PET-MAD choosing the steps, 2 runs (152 atoms): 2,110 to 10,532 s each on 16 vCPUs (AMD EPYC, Intel Xeon).", "r²SCAN+rVV10 single point on a slab in our DFT code, with a search for lower electronic states, 2 runs (129 to 152 atoms): 423 to 578 s each on 16 vCPUs (AMD EPYC, Intel Xeon).", "optB88-vdW single point on a slab in our DFT code, with a search for lower electronic states, 2 runs (129 to 152 atoms): 64 to 138 s each on 16 vCPUs (AMD EPYC, Intel Xeon).", "RPBE single point on a slab in our DFT code, with a search for lower electronic states, 2 runs (129 to 152 atoms): 54 to 90 s each on 16 vCPUs (AMD EPYC, Intel Xeon).", "rev-vdW-DF2 relaxation of a held top in our DFT code, with the learned potential PET-MAD choosing the steps (152 atoms): 565 s on 16 vCPUs (Intel Xeon).", "rev-vdW-DF2 force constants of an adsorbate by finite differences in our DFT code, 4 runs (152 atoms): 1,127 to 3,543 s each on 16 vCPUs (AMD EPYC, Intel Xeon)."]}